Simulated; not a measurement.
{"formula": "Ti2TaPt3", "space_group": "Imma", "property": "orbital make-up of the electronic states", "method": {"name": "r²SCAN, with Löwdin's projections of the states", "program": "our DFT code", "known_error": "In our tests on 61 crystals, our DFT code and VASP agreed within 0.05 eV on a centre and 1 point on a share nine times in ten, but another choice of orbitals often changes a share by 10 to 60% of itself, and typically moves a centre by 0.1 eV, or by 0.3 for an early metal's d and 0.7 for a metal's p."}, "notes": ["Our DFT code projects the states on free atoms' orbitals, made orthogonal by Löwdin's method, and our own script averages over energy, so counts and shares are approximate.", "A shell's centre is the mean energy of the middle 80% of its filled states, over all its element's atoms, and its marks are the means around their 10% and 90% points. Its count includes its share of the bonds, so a formally empty shell has one too.", "Energies are from the Fermi level, and states are counted down to −12 eV, or −17 for Ti 3d and Ta 5d. A shell may have gaps between its marks, so its centre is a mean and needn't be a level. Weight in a distant band can pull a mark far out, and the centre too.", "Densities of states are of both spins, and are converged to about 5%, except beside narrow peaks and in dips. Those at the Fermi level are averaged over about 0.1 eV, so beside a steep edge they take in its tail.", "The rest of the states lies in shells that aren't named, such as most elements' outer s, or in no orbital, as between the atoms. Most metals' empty p shells aren't projected on, so their neighbours' counts and shares take in part of that weight.", "These states are calculated without spin–orbit coupling, which would split Pt 5d and Ta 5d.", "The remaining notes are on the crystal's structure and ground state.", "r²SCAN can give a metal moments that are too large, or that the real one lacks, and can choose the wrong order."], "caution": "The crystal's structure or ground state is in some doubt; see the notes after the results.", "structure": {"cell": {"a": 3.974, "b": 7.929, "c": 11.888}, "sites": [["Ti", "4e", 0, 0.25, 0.1659], ["Ti", "4e", 0, 0.25, 0.5025], ["Ta", "4e", 0, 0.25, 0.8313], ["Pt", "4a", 0, 0, 0], ["Pt", "8h", 0, 0.0047, 0.3339]], "relaxed_in": "r²SCAN", "starting_structure": "a calculated one from the Alexandria database"}, "values": {"filled_shells": {"Ti 3d": {"electrons_per_atom": 2.9, "centre_eV": -2.11, "lower_mark_eV": -5.5, "upper_mark_eV": -0.3}, "Ta 5d": {"electrons_per_atom": 4.1, "centre_eV": -2.72, "lower_mark_eV": -6.0, "upper_mark_eV": -0.5}, "Pt 5d": {"electrons_per_atom": 8.8, "centre_eV": -4.27, "lower_mark_eV": -6.0, "upper_mark_eV": -2.3}}, "states_at_the_fermi_level_per_eV_per_atom": 0.62, "mean_states_per_eV_per_atom_in_ranges_from_the_fermi_level": {"−1.5 to 0 eV": 0.77, "−0.3 to 0 eV": 0.62, "0 to 0.3 eV": 0.63, "0 to 1.5 eV": 0.89}, "shares_at_the_fermi_level_percent": {"Ti 3d": 49, "Ta 5d": 21, "Pt 5d": 20, "the rest": 11}, "states_at_the_fermi_level_per_eV_per_atom_of_its_element": {"Ti 3d": 0.91, "Ta 5d": 0.78, "Pt 5d": 0.25}}, "ground_state": {"method": "r²SCAN", "program": "our DFT code", "energy_above_hull_meV_per_atom": 22, "magnetic_order": "ferromagnetic", "kind_of_order_is_decided_in_this_method": false}, "notes_on_the_results": {"notes": ["Within 1.5 eV of the Fermi level the density of states, per eV and atom and averaged over about 0.1 eV, is highest (1.18) at +1.25 eV. Within 1.5 eV of the Fermi level it is lowest (0.59) at +0.35 eV.", "The remaining notes are on the crystal's structure and ground state.", "The magnetic order is undecided, since the lowest states are too close to rank with confidence."]}, "run_times": {"this_property": ["Our DFT code, r²SCAN single point with density of states (12 atoms, 10×10×10 k-mesh, 19×19×19 k-mesh for the density of states, spin-polarised): 4.8 min on 16 vCPUs (AMD EPYC)."]}}